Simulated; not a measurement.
{"formula": "Y3RhIr2", "space_group": "P4/mmm", "property": "magnetic ground state among collinear orders", "method": {"name": "r²SCAN", "program": "dft", "known_error": "On metals with no moment on V to Ni or in an f shell in our tests, it told rightly whether a magnet has a net moment or is an antiferromagnet in 4 of 7, gave moments to 7 of 18 that have no magnetic order, and made weak magnets' moments several times too large. Its competing phases and elements may have used any of our builds. Put on one zero, their energies agreed within 0.13 meV per atom in nine of ten, but about one magnetic run in fifty ended in another state."}, "notes": ["The moments are spins alone, and a site's is that within a sphere whose radius is about 0.4 of its atom's shortest bond.", "The values with spin–orbit coupling rest on a further run, with no atom moved and the spins started along c. All the others leave it out.", "The polarisation is averaged over about 0.1 eV."], "caution": "Some of these results are doubtful; see the notes after them.", "values": {"magnetic_order": "ferromagnetic", "kind_of_order_is_decided_in_this_method": false, "net_moment_μB_per_formula_unit": 0.3, "magnetisation_T": 0.029, "site_moments_μB": {"Ir": 0.23}, "spin_polarisation_at_fermi_level_percent": 20, "with_spin_orbit": {"sizes_of_spin_moments_μB": {"Ir": 0.27}, "net_spin_moment_μB_per_formula_unit": 0.35}, "without_it_on_the_same_k_points": {"sizes_of_spin_moments_μB": {"Ir": 0.31}, "net_spin_moment_μB_per_formula_unit": 0.4}, "list_of_orders": [{"order": "parallel spins", "energy_meV_per_magnetic_atom": 0}, {"order": "spins opposed in all of the Ir–Ir pairs at 3.46 Å and none at 6.83 Å", "energy_meV_per_magnetic_atom": 1.9}, {"order": "spins opposed in half of the Rh–Rh pairs at 3.41 Å, none of the Ir–Ir pairs at 3.46 Å and none at 6.83 Å (0.2 μB on Rh)", "energy_meV_per_magnetic_atom": 2.1}]}, "structure": {"cell": {"a": 3.423, "c": 10.211}, "sites": [["Y", "1a", 0, 0, 0], ["Y", "2g", 0, 0, 0.3326], ["Rh", "1d", 0.5, 0.5, 0.5], ["Ir", "2h", 0.5, 0.5, 0.1683]], "relaxed_in": "r²SCAN", "starting_structure": "a calculated one from the Alexandria database"}, "ground_state": {"method": "r²SCAN", "program": "dft", "energy_above_hull_meV_per_atom": 11}, "notes_on_the_results": {"notes": ["By their coarse meshes of k-points, the list's energies can be several meV off.", "The magnetic order is undecided, since the lowest states are too close to rank with confidence. The values are for one of them. DFT often gives a metal weak moments that the real one lacks, so this one's may not be real.", "This is the lowest state found from 13 collinear starts. The list's distances and energies, per Ir, are from rougher runs with fewer k-points, on the structure relaxed from parallel spins. With the two compared states relaxed and with the full k-points, the best other state lies within 0.1 meV per Ir of it. The list leaves out further states, from +2.4 up."]}}